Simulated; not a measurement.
{"formula": "SrPdCd2", "space_group": "Cmcm", "property": "optical response and colour of a metal", "method": {"name": "r²SCAN", "program": "dft", "known_error": "In our tests on 21 metals, its reflectance near 633 nm missed the measured one by 4 percentage points in the median, but by 19 to 28 in copper, TiN and AuAl₂, and in an earlier test by 38 in VN."}, "notes": ["The spectrum is that of independent particles, without local fields or spin–orbit coupling. The free electrons' damping isn't calculated, but taken as 0.1 eV. The transitions between bands are smeared by 0.1 eV, and their lifetimes, which would smooth peaks and dips, are left out.", "A reflectance is a flat surface's at normal incidence, and the colour is that of its mirror reflection in daylight. They and ε are means over polarisations. The film is free-standing and has that mean ε, and the sunlight is AM1.5G. The sphere is far smaller than the wavelength, and a value for a range is a mean over photon energy.", "The lowest plasmon is taken as the first energy at which ε₁ rises through zero with an ε₂ under 2, or under 5 if that zero is sharp. The strongest peak of energy loss can lie far higher."], "caution": "The crystal's structure or ground state is in some doubt; see the notes after the results.", "structure": {"cell": {"a": 4.451, "b": 10.663, "c": 8.113}, "sites": [["Sr", "4c", 0, 0.062, 0.25], ["Pd", "4c", 0, 0.7776, 0.25], ["Cd", "8f", 0, 0.3499, 0.0562]], "relaxed_in": "r²SCAN", "starting_structure": "a calculated one from the Materials Project"}, "values": {"unscreened_plasma_energy_of_free_electrons_eV": 4.59, "least_unscreened_plasma_energy_over_polarisations_eV": 3.6, "polarisation_of_plasmon_and_onset": "along c", "lowest_plasmon_eV": 7.52, "interband_onset_eV": null, "reflectance_percent": {"450 nm": 51, "550 nm": 64, "633 nm": 71, "650 nm": 70}, "permittivity_at_633_nm": {"ε1": -11, "ε2": 12}, "interband_ε2": {"0.5 eV": 46, "0.75 eV": 40, "1 eV": 39, "1.25 eV": 32, "1.5 eV": 20, "2 eV": 11, "3 eV": 7.4, "5 eV": 2.0}, "plasmonic_quality_−ε1/ε2_at_633_nm": 0.9, "colour_CIELAB": {"L*": 84, "a*": 4, "b*": 12, "C*": 12}, "sunlight_absorbed_by_an_opaque_piece_percent": 33, "daylight_through_a_10_nm_film_percent": 40, "width_of_hyperbolic_range_eV": 0.0, "absorption_of_a_small_sphere_in_water_um2_per_um3": {"400 to 700 nm": 28, "700 to 1350 nm": 4.4}, "mean_interband_ε2_from_800_to_2500_nm": 35}, "ground_state": {"method": "r²SCAN", "program": "dft", "energy_above_hull_meV_per_atom": 0, "magnetic_order": "none"}, "notes_on_the_results": {"notes": ["The DFT code found the electrons' ground state again for the spectrum, with its own PAW datasets, at the structure that an earlier build had relaxed. The spectrum's ε₁ includes, at each photon energy, the part from the empty bands above those that are summed, and from the atoms' cores where their datasets allow that.", "The free electrons' plasma energy is 4.59 eV (4.6 along a, 3.6 along b and 5.4 along c). The plasmon is given for light polarised along c, where the crystal conducts best. That polarisation's ε₁ first rises through zero at 3.06 eV, but with an ε₂ of 5.2 that is too damped to count as a plasmon. The lowest zero that is sharp, or has little loss, is the plasmon at 7.52 eV. By axis, the lowest plasmons are: 7.97 eV (a zero at 5.25 eV is too damped) along a, 7.10 eV (a zero at 5.81 eV is too damped) along b and 7.52 eV (a zero at 3.06 eV is too damped) along c.", "Up to 8 eV, the mean ε₂ of the transitions between bands has a local peak of 2.9 at 6.0 eV. For light polarised along c, the ε₂ of the transitions between bands is already over 1 at 0.3 eV, the lowest energy that is looked at, so no onset is given. A clear window, in which it stays under 1 just above the plasmon, is looked for only where the plasmon lies under 5 eV.", "At 633 nm, by axis, ε is −15 + 14i along a, −6.7 + 17i along b and −12 + 5.9i along c. Depending on the polarisation, it reflects 72% along a, 60% along b and 80% along c, a contrast of 20 points.", "Between 0.5 and 5 eV, a small sphere of it in water absorbs with its most prominent peak at 4.73 eV, where its cross-section for each volume is 162 μm² per μm³ and ε is −2.6 + 2.6i for the polarisation that absorbs most. The sphere's plasmon needs ε₁ near −3.5 and a small ε₂.", "From 6.63 eV to 7.52 eV, ε₁ is negative for one polarisation and positive for another, and that is the widest of several such stretches. But to count as hyperbolic it has to be larger in size than ε₂ in both, and no such range is 0.05 eV wide. Within that stretch it comes nearest at 7.19 eV, where ε is 0.37 + 2.0i along a, 0.13 + 1.7i along b and −0.30 + 1.7i along c.", "ε₁ only grazes zero at the plasmon of 7.52 eV, so a small change in ε₁ would remove that crossing. At energies just above the plasmon it stays under 0.02, and it turns negative again at 7.62 eV. Its widest positive stretch after that is from 8.18 eV to the spectrum's end, at 24.00 eV.", "The remaining notes are on the crystal's structure and ground state.", "Learned potentials relaxed some other structures of this formula and put them higher, and DFT didn't calculate them, so one may still be lower."]}, "run_times": {"this_property": ["r²SCAN single point with independent-particle optics (8 atoms, 320 k-points, 76 empty bands, k·p interpolation between 80 of the k-points): 30 s on 16 vCPUs (Intel Xeon)."]}}